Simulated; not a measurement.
{"material": "YCo2B2", "structure_type": "space group I4/mmm", "space_group": "I4/mmm (139)", "method": "Plane-wave PAW DFT, on a perfect, fully ordered crystal. r²SCAN, PBEsol and RPBE each relaxed it at 0 K within its space group, and searched its primitive cell for a lower electronic or magnetic state. Each keeps its own lattice. The main method is r²SCAN, whose lattice and moments any further method takes, with no such search. Spin–orbit coupling is left out unless it's named. The linearised Boltzmann equation was solved with harmonic phonons and their couplings from density-functional perturbation theory. It leaves out thermal expansion, anharmonicity, defects, and scattering by other electrons or by spins. A mean resistivity is that of the mean conductivity. A mean free path is the Fermi surface's ρλ over the resistivity, unless it's weighted by the current.", "lab_check": "This method missed its lab check. At room temperature the main method differed from the measured phonon-limited resistivities of 10 compounds by a factor of 1.6 on average (7 too low). Studies of one compound can differ by 70%. It differed from 16 less certain values, most of which include defects' resistance, by a factor of 1.9 on average (15 too low).", "conventional_cell_by_method": {"r²SCAN": {"a_A": 3.5314, "c_A": 9.4233}, "PBEsol": {"a_A": 3.511, "c_A": 9.2806}, "RPBE": {"a_A": 3.5703, "c_A": 9.5142}}, "primitive_cell_in_r²SCAN": {"vectors_A": [[-1.7657, 1.7657, 4.7116], [1.7657, -1.7657, 4.7116], [1.7657, 1.7657, -4.7116]], "fractional_sites": [["Y", 0.0, 0.0, 0.0], ["Co", 0.75, 0.25, 0.5], ["Co", 0.25, 0.75, 0.5], ["B", 0.3451, 0.3451, 0.0], ["B", 0.6549, 0.6549, 0.0]]}, "by_method": {"r²SCAN": {"resistivity_uohm_cm": {"295 K": {"along a": 14.5, "along c": 9.33, "mean": 12.3}, "373 K": {"along a": 19.7, "along c": 12.9, "mean": 16.7}, "673 K": {"along a": 39.2, "along c": 26.3, "mean": 33.7}}, "at_295_K": {"mean_free_path_nm": {"along a": 12.5, "along c": 10.8}, "current_weighted_mean_free_path_nm": {"along a": 13.0, "along c": 11.6}}, "on_the_0_K_Fermi_surface": {"electron_phonon_coupling": 0.23, "transport_coupling": {"along a": 0.23, "along c": 0.257}, "log_mean_phonon_meV": 32.4, "squared_plasma_energy_eV2": {"along a": 15.3, "along c": 25.9}}}, "PBEsol": {"resistivity_uohm_cm": {"295 K": {"along a": 14.1, "along c": 7.95, "mean": 11.2}, "373 K": {"along a": 19.0, "along c": 10.9, "mean": 15.2}, "673 K": {"along a": 37.8, "along c": 22.1, "mean": 30.6}}, "at_295_K": {"mean_free_path_nm": {"along a": 12.8, "along c": 11.5}, "current_weighted_mean_free_path_nm": {"along a": 13.2, "along c": 12.3}}, "on_the_0_K_Fermi_surface": {"electron_phonon_coupling": 0.216, "transport_coupling": {"along a": 0.217, "along c": 0.242}, "log_mean_phonon_meV": 31.2, "squared_plasma_energy_eV2": {"along a": 14.9, "along c": 29.0}}}, "RPBE": {"resistivity_uohm_cm": {"295 K": {"along a": 15.4, "along c": 9.5, "mean": 12.8}, "373 K": {"along a": 20.8, "along c": 13.0, "mean": 17.3}, "673 K": {"along a": 41.3, "along c": 26.5, "mean": 34.9}}, "at_295_K": {"mean_free_path_nm": {"along a": 12.0, "along c": 10.5}, "current_weighted_mean_free_path_nm": {"along a": 12.4, "along c": 11.2}}, "on_the_0_K_Fermi_surface": {"electron_phonon_coupling": 0.222, "transport_coupling": {"along a": 0.219, "along c": 0.246}, "log_mean_phonon_meV": 30.6, "squared_plasma_energy_eV2": {"along a": 14.0, "along c": 25.1}}}, "r²SCAN with spin–orbit coupling": {"resistivity_uohm_cm": {"295 K": {"along a": 14.6, "along c": 9.42, "mean": 12.3}, "373 K": {"along a": 19.8, "along c": 13.0, "mean": 16.9}, "673 K": {"along a": 39.5, "along c": 26.6, "mean": 34.0}}, "at_295_K": {"mean_free_path_nm": {"along a": 12.5, "along c": 10.7}, "current_weighted_mean_free_path_nm": {"along a": 12.9, "along c": 11.5}}, "on_the_0_K_Fermi_surface": {"electron_phonon_coupling": 0.231, "transport_coupling": {"along a": 0.231, "along c": 0.257}, "log_mean_phonon_meV": 32.4, "squared_plasma_energy_eV2": {"along a": 15.3, "along c": 25.8}}}}, "mean_resistivity_at_295_K": {"range_across_methods_as_percent_of_their_mean": 13.0, "over_copper's_in_the_same_functional": {"r²SCAN": 7.39, "PBEsol": 6.91, "RPBE": 6.84, "r²SCAN with spin–orbit coupling": 7.44}}, "convergence_in_r²SCAN_at_295_K": {"meshes": {"electrons": [24, 24, 24], "phonons": [4, 4, 4], "scattering": [16, 16, 16]}, "compared_with": "only a scattering mesh of half the divisions", "largest_change_of_the_resistivity_along_an_axis_percent": -0.4}, "run_times": ["r²SCAN relaxation of the crystal, with a search for lower electronic states, in the DFT code (5 atoms): 476 s on 32 vCPUs (Intel Xeon).", "PBEsol relaxation of the crystal, with a search for lower electronic states, in the DFT code (5 atoms): 262 s on 32 vCPUs (Intel Xeon).", "RPBE relaxation of the crystal, with a search for lower electronic states, in the DFT code (5 atoms): 241 s on 32 vCPUs (AMD EPYC 9755).", "r²SCAN phonons and phonon-limited resistivity, in the DFT code, 2 runs (5 atoms): 1,025 to 3,922 s each on 32 vCPUs (AMD EPYC, AMD EPYC 9755).", "PBEsol phonons and phonon-limited resistivity, in the DFT code, 2 runs (5 atoms): 923 to 978 s each on 32 vCPUs (AMD EPYC, Intel Xeon).", "RPBE phonons and phonon-limited resistivity, in the DFT code, 2 runs (5 atoms): 820 to 1,739 s each on 32 vCPUs (AMD EPYC, AMD EPYC 9755).", "r²SCAN with spin–orbit coupling phonons and phonon-limited resistivity, in the DFT code, 2 runs (5 atoms): 12,650 to 35,766 s each on 32 vCPUs (AMD EPYC, Intel Xeon)."]}